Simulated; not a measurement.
{"property": "adsorption energy", "adsorbate": "AcOH", "adsorbate_name": "acetic acid", "adsorbate_formula": "C2H4O2", "surface": "bare Ir(111)", "series": ["Adsorption of the carboxylic acids, RCOOH, on bare Ir(111), changing the group R", "Adsorption of AcOH on the close-packed faces of bare metals, changing the metal"], "definition": "The energy of the slab with one adsorbate, less those of the relaxed clean slab and the free adsorbate, so that a negative one means binding. It has no zero-point, thermal or spin–orbit term.", "method": "Plane-wave PAW DFT in our DFT code, with a dipole correction and Gaussian smearing of 0.2 eV, extrapolated to none. r²SCAN+rVV10 relaxed the slabs at a cutoff of 570 eV with a shifted 2×2 mesh, and their energies are single points with a shifted 3×3 mesh. rev-vdW-DF2 and vdW-DF2 each relaxed the lowest structure and its references again, with no search of its own (so a looser form may be lower in it) and with the slab scaled to its own lattice, at 510 eV (570 for vdW-DF2). VASP 6.6.1 repeated the main single points at 600 eV, from two starts of the spins and with a free moment. In at least one of VASP's single points the second start didn't finish, so the first was taken. The free adsorbate is in a box, at Γ with 0.01 eV of smearing. Our DFT code's cutoffs are the middle of a smooth edge, and its single points have its search for lower electronic states. The slab's runs have no spin.", "slab": "The slab was cut from the bulk crystal, with 4 atomic layers. The lowest 2 are held at the bulk's places. Its cell has 64 Ir, and one adsorbate on one side, which is 0.98 per nm².", "search": "The learned potential PET-MAD with D3 and another learned potential proposed poses from 240 starts and 48 further moves. DFT took a few steps in 10 trials, and went on to relax 5. The search was for the whole molecule, and didn't look for its reactions, whose products may lie much lower. Starts were put in contact, so a barrier may lie between the gas and a structure here.", "known_errors": "Against 16 measured energies of NH₃ and small organic molecules on Cu, Ag, Au and Pt, r²SCAN+rVV10 failed our check. It missed them by 0.22 eV on average (31% of their mean), always binding too strongly, and changes between like cases by 0.22 eV (42%). The other methods' errors in the energies were 11% in rev-vdW-DF2, 34% in vdW-DF2 and 55% in RPBE (4 cases). Against the RPA on its own structures, on Cu, Ru, Mo and TiN, r²SCAN+rVV10 bound molecules more strongly by 0.42 eV on average (44%, in 38 cases), and atoms and radicals by 0.45 eV (12%, in 17). rev-vdW-DF2 did so by 21% and 13%. In 70 random cases, two searches that were at least as thorough as this one differed by over 0.05 eV in five (by up to 1.2 eV, or about 50%), and in a sixth only one of them found a minimum with the molecule whole. So a lower structure is missed in a few per cent or more. In 25 cases, 1.3 to 2 times the area moved the energy by 0.02 eV on average (1%), and 0.19 at most. On ten metallic faces two more held layers moved CO's and O's energies by 0.06 eV on average (2%), and by 0.13 at most. ", "adsorption_energy_eV": {"r²SCAN+rVV10": -1.0, "rev-vdW-DF2": -0.8, "vdW-DF2": -0.52, "r²SCAN+rVV10 in VASP": -0.99}, "agreement": "The 3 functionals agree on the sign. They span 0.48 eV, or 48% of r²SCAN+rVV10's value.", "log10_of_the_desorption_rate_per_s": {"about": "Only an estimate, which takes the binding energy for the barrier. Its prefactor of 1e16 per second is assumed, and could be off by two or three powers of ten. Each 0.1 eV of error in the energy is about another, and r²SCAN+rVV10 mostly binds too strongly, so the true rate is probably higher, and may lie outside the range. A reaction may come first.", "150 °C": {"r²SCAN+rVV10": 4, "range_over_the_functionals": [4, 10]}, "300 °C": {"r²SCAN+rVV10": 7, "range_over_the_functionals": [7, 11]}}, "in_r²SCAN+rVV10": {"geometry": {"about": "A bond here is a distance within 0.4 Å of the sum of two covalent radii, or 0.3 Å with H.", "binding": "1 of its O is bonded to 1 Ir of the surface.", "bonds_to_the_surface": {"adsorbate O (which had bonds to 1 C) to surface Ir": {"ang": [2.14], "bond_index_ICOBI": [0.28]}}, "height_of_its_lowest_O_over_the_outermost_Ir_ang": 2.2, "its_most_changed_bonds_free_and_adsorbed_ang": {"C–O": [[1.356, 1.304], [1.203, 1.239]], "O–H": [[0.968, 1.004]], "C–C": [[1.496, 1.489]]}, "largest_move_in_the_slab_but_for_H_ang": {"Ir": 0.08}, "shortest_distance_to_its_periodic_images_ang": 8.59}, "parts_of_the_energy_eV": {"straining_the_slab": 0.07, "straining_the_adsorbate": 0.15, "joining_the_two_in_those_shapes": -1.22}, "rVV10's_term_within_the_whole_eV": -0.32, "bader_charges_e": {"net_on_the_adsorbate's_atoms": 0.04, "at_its_closest_bonds_before_and_after": {"adsorbate O (which had bonds to 1 C)": [-1.23, -1.19], "surface Ir": [-0.07, 0.16]}}, "dipole_of_the_free_adsorbate_debye": 1.77, "work_function_clean_and_covered_eV": [5.63, 4.48], "d_band_centre_of_the_clean_site_from_the_fermi_level_eV": {"Ir": -2.32}, "other_relaxed_structures": [{"binding": "1 of its C is bonded to 1 Ir of the surface; 2 of its O are each bonded to 1 Ir of the surface.", "closest_bonds": ["adsorbate C (which had bonds to 1 C and 2 O) to surface Ir, 2.12 Å", "adsorbate O (which had bonds to 1 C) to surface Ir, 2.05 Å"], "energy_from_the_same_zero_eV": -0.62}], "structure": {"about": "In Å, from the slab's nearest atom, with z along the outward normal.", "cell_ang": [[10.844, 0.0, 0.0], [-5.422, 9.391, 0.0], [0.0, 0.0, 28.0]], "adsorbate": ["C 0.05 0.05 4.47", "C 0.47 0.28 3.06", "O -0.24 -0.13 2.12", "O 1.59 0.92 2.92", "H 0.80 -0.55 4.97", "H -0.91 -0.45 4.49", "H 0.00 1.01 4.99", "H 1.82 1.04 1.95"], "nearest_atoms_of_the_slab": ["Ir 0.00 0.00 0.00", "Ir 2.74 -0.01 -0.08", "Ir 1.36 2.37 -0.09", "Ir 4.07 2.35 -0.08", "Ir -2.74 0.00 -0.09", "Ir -1.37 -2.36 -0.09", "Ir -1.37 2.37 -0.09", "Ir 1.37 -2.37 -0.09", "Ir 1.34 0.78 -2.22", "Ir 5.42 0.00 -0.08"]}}, "as_the_other_functionals_relaxed_it": {"rev-vdW-DF2": {"lattice_longer_by_percent": 0.6, "bond_from_its_O_to_Ir_ang": 2.16}, "vdW-DF2": {"lattice_longer_by_percent": 4.0, "bond_from_its_O_to_Ir_ang": 2.29}}, "orbital_levels_from_the_vacuum_eV": {"about": "An empty level within 1.2 eV of the vacuum is left out.", "r²SCAN+rVV10": {"free_adsorbate": {"highest_filled": -6.82}}}, "runs_below": "They are those on the slab with its adsorbate, and any that ran out of memory. The references' had like inputs, and are left out with their warnings. The first steps were stopped after six on purpose, which our DFT code can call a failure.", "run_times": ["relaxations with a learned potential, and not DFT (72 atoms): 17 s on one shared H100.", "search for poses with the learned potential PET-MAD-S 1.6.0 and D3 (72 atoms): 1,100 s on 16 vCPUs (AMD EPYC).", "r²SCAN+rVV10 first steps from several poses in our DFT code, 3 runs (72 atoms): 497 to 1,261 s each on 8 vCPUs (AMD EPYC).", "r²SCAN+rVV10 relaxation in our DFT code, 4 runs (72 atoms): 139 to 894 s each on 8 vCPUs (AMD EPYC).", "r²SCAN+rVV10 single point in our DFT code, 2 runs (72 atoms): 496 to 1,142 s each on 8 vCPUs (AMD EPYC).", "rev-vdW-DF2 relaxation in our DFT code (72 atoms): 554 s on 8 vCPUs (AMD EPYC).", "rev-vdW-DF2 single point in our DFT code (72 atoms): 208 s on 8 vCPUs (AMD EPYC).", "vdW-DF2 relaxation in our DFT code (72 atoms): 380 s on 8 vCPUs (AMD EPYC).", "vdW-DF2 single point in our DFT code (72 atoms): 190 s on 8 vCPUs (AMD EPYC)."]}